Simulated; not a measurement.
{"formula": "Y4Au3Ga", "space_group": "Pmm2", "property": "plasma frequency and Fermi velocity", "method": {"name": "r²SCAN", "program": "The DFT code and BoltzTraP2 26.3.1", "known_error": "In our tests on 28 metals, its plasma frequencies missed the measured ones by 13% in the median and were mostly too high, most of all in the magnets Fe and FeSn, at 1.7 and 2.6 times the measured."}, "notes": ["BoltzTraP2 interpolated the bands from 477 irreducible k-points. The sums over the Fermi surface are at 300 K, without spin–orbit coupling. The plasma frequency is Drude's, unscreened. All electrons are taken to have one mean free path λ, which isn't calculated. Correlations that make electrons heavier are left out."], "structure": {"cell": {"a": 3.764, "b": 4.566, "c": 11.086}, "sites": [["Y", "1a", 0, 0, 0], ["Y", "1b", 0, 0.5, 0.2837], ["Y", "1c", 0.5, 0, 0.5014], ["Y", "1d", 0.5, 0.5, 0.7792], ["Au", "1a", 0, 0, 0.728], ["Au", "1b", 0, 0.5, 0.5542], ["Au", "1c", 0.5, 0, 0.2211], ["Ga", "1d", 0.5, 0.5, 0.0597]], "relaxed_in": "r²SCAN", "starting_structure": "a calculated one from the Alexandria database"}, "values": {"plasma_frequency_eV": 2.94, "rms_fermi_velocity_1e5_m_per_s": 3.38, "resistivity_times_mean_free_path_1e-16_ohm_m2": 21.3, "lowest_plasma_frequency_eV": 1.63, "highest_plasma_frequency_eV": 4.14, "resistivity_times_mean_free_path_along_best_axis_1e-16_ohm_m2": 11.1, "resistivity_times_mean_free_path_along_worst_axis_1e-16_ohm_m2": 55.7}, "ground_state": {"method": "r²SCAN", "program": "dft", "energy_above_hull_meV_per_atom": 26, "magnetic_order": "none"}, "notes_on_the_results": {"notes": ["The plasma frequency is 4.14 eV along a, 2.48 along b and 1.63 along c, with a root mean square of 2.94. On their own k-mesh, these sums have 0.69 states per eV and atom at the Fermi level.", "The resistivity times λ is 11.1 × 10⁻¹⁶ Ω m² along a, 30.3 along b and 55.7 along c, with a harmonic mean of 21.3."]}, "run_times": {"this_property": ["r²SCAN single point with band energies (8 atoms, 252 k-points, bands at 80 k-points): 27 s on 4 vCPUs (AMD EPYC).", "r²SCAN single point with band energies, 4 runs (8 atoms, 252 k-points): from 14 s (bands at 195 k-points) to 19 s (bands at 320 k-points) on 16 vCPUs (AMD EPYC), summing to 66 s.", "BoltzTraP2, band interpolation and Boltzmann transport, 3 runs (8 atoms, 7 bands): from 5 s (80 irreducible k-points) to 5 s (477 irreducible k-points) on 4 vCPUs (AMD EPYC), summing to 15 s.", "Together these used 20 vCPU-minutes."]}}